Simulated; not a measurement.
{"material": "amorphous Sb₁₇Si₁₁Te₅₀.₄S₂₁.₆", "family": "chalcogenide glasses", "design": {"Ge": 0, "As": 0, "Sb": 17, "Si": 11, "Ga": 0, "chalcogens": {"Te": 70, "S": 30}}, "nominal_atomic_percent": {"Sb": 17, "Si": 11, "Te": 50.4, "S": 21.6}, "method": "One small cell of this glass, which a learned potential quenched from the melt. r²SCAN-D3 in the DFT code relaxed the atoms without spin, in a cell whose volume the potential had set, and HSE06 was run on the result. A gap lies between a cell's highest filled and lowest empty levels at Γ. The gap without tail states leaves about four orbitals per hundred atoms out of each band. The formation energy is from the elements' crystals, with no correction. The quench is many orders of magnitude faster than any real melt's, and the glass has no hydrogen or pores, so a deposited film may be denser or lighter. This composition may crystallise or unmix when it is really melted. In tests r²SCAN-D3 lowered the potential's resting cells by 20 to 75 meV/atom, so the potential's structures are approximate. No glass with Sb and without Ge was compared with measurements. In such selenides this potential has given Sb four Se at 2.72 Å, where measured Ge–Ga–Sb–Se glasses have three at 2.58 Å, so this network may be its artefact.", "check_against_measurements": "None of these values has been checked against measurements.", "atoms_in_the_cell": {"S": 17, "Sb": 14, "Si": 9, "Te": 41}, "shows_crystalline_order": false, "formation_energy_ev_per_atom": -0.133, "r2scan_gap_ev": 0.372, "r2scan_gap_without_tail_states_ev": 1.165, "hse06_gap_ev": 0.57, "hse06_gap_without_tail_states_ev": 1.494, "relaxation": {"converged": true, "steps": 41, "energy_change_ev": -2.834, "largest_force_left_ev_per_angstrom": 0.047}, "structure_from_the_learned_potential": {"cubic_cell_side_angstrom": 13.95, "positions_angstrom": {"S": [[11.018, 5.369, 10.726], [5.691, 10.917, 2.339], [7.447, 4.005, 1.4], [10.045, 4.412, 7.356], [6.579, 7.608, 1.133], [2.899, 5.829, 5.604], [13.567, 10.826, 6.245], [2.007, 11.73, 3.513], [12.804, 2.864, 8.873], [8.949, 9.85, 1.118], [9.908, 6.494, 0.397], [11.618, 1.678, 5.794], [2.28, 3.132, 3.464], [12.843, 13.617, 8.303], [4.568, 5.273, 2.543], [3.991, 8.965, 4.824], [7.454, 9.067, 4.302]], "Sb": [[2.661, 9.511, 2.739], [5.95, 6.721, 10.119], [4.704, 10.451, 8.516], [11.953, 7.702, 10.751], [1.334, 0.006, 0.694], [9.174, 10.243, 6.951], [5.08, 3.116, 10.512], [2.012, 11.717, 6.098], [6.058, 10.347, 12.289], [8.733, 4.497, 13.311], [8.869, 3.541, 5.359], [8.024, 1.736, 2.05], [13.59, 11.607, 1.33], [4.605, 4.155, 6.388]], "Si": [[2.696, 5.24, 3.601], [11.892, 3.438, 7.015], [4.157, 3.16, 2.396], [5.642, 10.222, 4.399], [12.947, 11.473, 8.172], [7.171, 9.37, 2.199], [8.44, 7.994, 0.12], [11.069, 0.079, 7.142], [12.901, 4.717, 9.959]], "Te": [[9.751, 12.556, 13.248], [13.322, 4.94, 5.57], [10.883, 8.127, 6.182], [3.499, 12.24, 13.278], [13.414, 1.762, 2.241], [10.752, 10.723, 9.254], [9.22, 0.742, 8.753], [7.383, 1.477, 11.847], [13.874, 7.143, 12.756], [11.533, 4.707, 3.412], [2.462, 12.517, 9.309], [8.312, 8.456, 11.574], [6.569, 11.902, 10.016], [10.533, 0.992, 12.005], [10.253, 12.368, 5.423], [0.594, 4.428, 11.865], [6.568, 0.146, 0.135], [13.63, 6.75, 8.653], [3.69, 5.227, 8.91], [11.77, 13.573, 2.541], [0.266, 8.401, 3.828], [12.102, 11.152, 12.882], [2.188, 2.011, 7.401], [6.945, 5.613, 5.606], [3.979, 8.818, 11.112], [1.773, 10.114, 13.492], [5.553, 12.085, 6.071], [9.97, 7.019, 3.832], [1.527, 0.397, 5.289], [10.919, 2.83, 0.168], [0.918, 6.315, 2.151], [4.756, 4.822, 12.777], [4.514, 0.74, 8.312], [13.875, 0.27, 12.227], [0.588, 10.49, 9.884], [1.802, 1.838, 10.971], [7.448, 1.425, 6.718], [7.494, 4.268, 9.588], [6.451, 8.174, 7.753], [5.652, 1.596, 3.697], [3.562, 2.53, 0.031]]}}, "structure_relaxed_by_dft": {"cubic_cell_side_angstrom": 13.95, "positions_angstrom": {"S": [[11.246, 5.909, 10.531], [5.847, 11.071, 2.332], [7.486, 3.194, 1.531], [9.957, 4.319, 7.008], [6.335, 7.749, 1.161], [2.972, 6.092, 5.837], [13.739, 11.091, 6.298], [2.343, 11.933, 3.729], [12.844, 3.162, 8.722], [9.032, 9.532, 1.092], [9.476, 6.026, 0.534], [11.857, 1.679, 5.697], [2.191, 3.251, 3.845], [12.583, 13.676, 8.381], [4.841, 4.822, 2.938], [4.215, 8.953, 4.778], [7.588, 9.221, 4.266]], "Sb": [[2.655, 9.643, 2.897], [5.59, 6.633, 10.591], [4.859, 10.06, 8.318], [12.63, 8.0, 10.742], [1.377, 0.149, 0.869], [9.29, 10.34, 6.685], [4.733, 3.12, 10.859], [2.247, 11.836, 6.26], [6.292, 10.291, 12.152], [8.132, 4.036, 13.202], [9.15, 3.395, 4.852], [7.42, 0.823, 2.003], [13.094, 12.434, 2.198], [4.929, 5.029, 7.071]], "Si": [[2.972, 5.253, 3.916], [11.884, 3.499, 6.836], [3.914, 2.914, 2.596], [5.748, 10.338, 4.404], [12.996, 11.565, 8.233], [7.208, 9.421, 2.174], [8.27, 7.686, 0.205], [11.031, 0.112, 6.936], [13.014, 5.04, 9.742]], "Te": [[9.487, 12.407, 13.352], [13.355, 4.998, 5.438], [10.967, 8.098, 6.26], [2.832, 11.973, 13.603], [13.416, 2.185, 2.435], [10.839, 10.491, 9.02], [9.02, 0.864, 8.234], [7.021, 1.448, 11.775], [0.717, 7.014, 12.512], [11.981, 4.579, 3.092], [2.658, 12.723, 9.528], [8.16, 8.143, 11.66], [6.821, 11.545, 9.673], [10.08, 0.437, 11.631], [10.437, 12.417, 5.117], [0.451, 4.334, 11.762], [6.073, 13.717, 13.643], [0.048, 7.008, 8.49], [3.234, 5.242, 9.356], [11.294, 0.565, 1.688], [0.413, 8.403, 4.014], [12.386, 11.072, 13.798], [2.874, 2.358, 7.374], [7.698, 5.782, 4.516], [3.955, 9.074, 11.234], [0.992, 9.933, 0.109], [5.864, 12.02, 6.214], [10.071, 7.058, 3.885], [1.895, 0.545, 5.481], [10.754, 2.872, 12.782], [1.498, 6.521, 2.311], [4.839, 4.988, 13.122], [4.749, 0.772, 8.601], [13.745, 0.513, 12.501], [0.446, 10.943, 10.205], [1.567, 1.206, 10.615], [7.364, 1.482, 6.083], [7.041, 4.148, 9.569], [6.413, 7.638, 7.888], [5.063, 0.909, 3.585], [3.221, 2.641, 0.179]]}}, "run_times": ["a learned potential's quench at 0.5 K/ps in LAMMPS, 4 melts to a run, 4 runs (399 to 401 atoms): 4,124 to 4,198 s each on 4 vCPUs (Intel Xeon).", "a learned potential's quench of 6 small cells in LAMMPS (80 atoms): 202 s on 4 vCPUs (AMD EPYC).", "r²SCAN-D3 relaxation, 6 runs (80 to 83 atoms): 235 to 531 s each on 16 vCPUs (AMD EPYC, Intel Xeon).", "r²SCAN-D3 single point, 6 runs (80 to 83 atoms): 10 to 37 s each on 16 vCPUs (AMD EPYC, Intel Xeon).", "HSE06 single point, 6 runs (80 to 83 atoms): 29 to 74 s each on 16 vCPUs (AMD EPYC, Intel Xeon)."]}